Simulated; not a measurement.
{"formula": "Rb3Sc2CrS6", "space_group": "C2/m", "property": "magnetic ground state among collinear orders", "method": {"name": "r²SCAN", "program": "dft", "known_error": "On insulators without a U in our tests, it told rightly whether a magnet has a net moment or is an antiferromagnet in 124 of 135, missed measured ordered moments by 0.4 μB on average, and gave an order to 9 of 22 that really have none. Its competing phases and elements may have used any of our builds. Put on one zero, their energies agreed within 0.13 meV per atom in nine of ten, but about one magnetic run in fifty ended in another state."}, "notes": ["The moments are spins alone, and a site's is that within a sphere whose radius is about 0.4 of its atom's shortest bond."], "caution": "Some of these results are doubtful; see the notes after them.", "structure": {"cell": {"a": 6.559, "b": 11.363, "c": 7.861, "beta": 106.19}, "sites": [["Rb", "2a", 0, 0, 0], ["Rb", "4g", 0, 0.33, 0], ["Sc", "4h", 0, 0.1664, 0.5], ["Cr", "2d", 0, 0.5, 0.5], ["S", "4i", 0.2404, 0, 0.6803], ["S", "8j", 0.2196, 0.3401, 0.6788]], "relaxed_in": "r²SCAN", "starting_structure": "a calculated one from the Alexandria database"}, "values": {"magnetic_order": "ferromagnetic", "kind_of_order_is_decided_in_this_method": false, "net_moment_μB_per_formula_unit": 3.0, "magnetisation_T": 0.12, "site_moments_μB": {"Cr": 2.85}, "list_of_orders": [{"order": "spins opposed in none of the Cr–Cr pairs at 6.56 Å and all at 7.86 Å", "energy_meV_per_magnetic_atom": -0.1}, {"order": "parallel spins", "energy_meV_per_magnetic_atom": 0}, {"order": "spins opposed in 2/3 of the Cr–Cr pairs at 6.56 Å and all at 7.86 Å", "energy_meV_per_magnetic_atom": 1.2}, {"order": "spins opposed in 2/3 of the Cr–Cr pairs at 6.56 Å and half at 7.86 Å", "energy_meV_per_magnetic_atom": 1.4}]}, "ground_state": {"method": "r²SCAN", "program": "dft", "energy_above_hull_meV_per_atom": 20}, "notes_on_the_results": {"notes": ["By their coarse meshes of k-points, the list's energies can be several meV off.", "The magnetic order is undecided, since the lowest states are too close to rank with confidence. One of them has opposed spins and no net moment, and the values are for another.", "No state is clearly lower than this one, of those found from eight collinear starts. The list's distances and energies, per Cr, are from rougher runs with fewer k-points, on the structure relaxed from parallel spins. With the full k-points, and relaxed only where that promised a gain, the best other state lies 0.1 meV per Cr lower. That is so slight that parallel spins are shown by convention. The gap depends on the order: in r²SCAN and on the same k-points, another state, with opposed spins and no net moment, has a gap that is 0.06 eV wider. The list leaves out further states, from +1.4 up.", "Without a U, the gap in r²SCAN of a compound with moments on an open d shell can be several times too narrow."]}}